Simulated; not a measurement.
{"formula": "Mg3HfAu4", "space_group": "P4/mmm", "property": "relaxed structure and formation energy", "method": {"name": "r²SCAN", "program": "our DFT code", "known_error": "On alloys and other crystals with few anions or none in our tests, it missed measured formation enthalpies by 0.05 eV per atom and volumes by 1.5% on average. Its competing phases and elements may have used any of our builds. Put on one zero, their energies agreed within 0.13 meV per atom in nine of ten, but about one magnetic run in fifty ended in another state."}, "notes": ["A learned potential took the relaxation's first steps, and DFT finished it. No distortion of lower symmetry was looked for, except any that an order of spins or orbitals brings, so the crystal may be unstable against one.", "The values with spin–orbit coupling rest on a further run, with no atom moved and the spins started along c. All the others leave it out. In our tests on six compounds, our DFT code and VASP differed by 0.01 eV per atom on average in the coupling's effect on the formation energy.", "The hull is built from a list of measured and predicted phases of these elements, in the same method. Most of those were relaxed by a learned potential and then loosely by DFT, which in a few left the potential's cell as it was.", "In our tests the cohesive energies of 22 transition metals missed by 0.4 eV per atom on average, and a compound carries its elements' errors in proportion.", "The states at the Fermi level are averaged over about 0.1 eV.", "A label such as Mg1 counts that element's sites, in the structure's order.", "The formation energy is relative to hcp Mg, hcp Hf and fcc Au.", "Our list of phases has no other structure of this formula, so none was compared.", "r²SCAN can give a metal moments that are too large, or that the real one lacks, and can choose the wrong order."], "caution": "Some of these results are doubtful; see the notes after them.", "structure": {"cell": {"a": 3.239, "c": 13.698}, "sites": [["Mg", "1a", 0, 0, 0], ["Mg", "2g", 0, 0, 0.242], ["Hf", "1b", 0, 0, 0.5], ["Au", "2h", 0.5, 0.5, 0.1205], ["Au", "2h", 0.5, 0.5, 0.3678]], "relaxed_in": "r²SCAN", "before_relaxation": {"source": "a calculated one from the Alexandria database", "space_group": "P4/mmm", "cell": {"a": 3.311, "c": 13.468}, "sites": [["Mg", "1a", 0, 0, 0], ["Mg", "2g", 0, 0, 0.2427], ["Hf", "1b", 0, 0, 0.5], ["Au", "2h", 0.5, 0.5, 0.1209], ["Au", "2h", 0.5, 0.5, 0.3698]]}}, "values": {"formation_energy_eV_per_atom": -0.579, "energy_above_hull_meV_per_atom": 24, "cohesive_energy_eV_per_atom": 3.73, "band_gap_eV": 0.0, "states_at_fermi_level_per_eV_per_atom": 0.38, "unenhanced_sommerfeld_coefficient_mJ_per_K2_per_mol_of_atoms": 0.89, "density_g_per_cm3": 12.01, "volume_Å3_per_atom": 17.96, "magnetic_order": "antiferromagnetic", "kind_of_order_is_decided_in_this_method": false, "net_moment_μB_per_formula_unit": 0.0, "formation_energy_with_spin_orbit_eV_per_atom": -0.592, "band_gap_with_spin_orbit_eV": 0.0, "states_at_fermi_level_with_spin_orbit_per_eV_per_atom": 0.39, "dimensions_of_bonding": 3, "is_polar": false, "nearest_neighbours_Å": {"Mg–Au": 2.82, "Hf–Au": 2.92}, "neighbours": {"Mg1": "8 Au at 2.82 Å and 6 Mg (4 at 3.24 and 2 at 3.32 Å)", "Mg2": "8 Au (4 at 2.83 and 4 at 2.87 Å) and 5 Mg (4 at 3.24 and 1 at 3.32 Å)", "Hf": "8 Au at 2.92 Å and 4 Hf at 3.24 Å", "Au1": "8 Mg (4 at 2.82 and 4 at 2.83 Å) and 6 Au (4 at 3.24, 1 at 3.30 and 1 at 3.39 Å)", "Au2": "4 Mg at 2.87 Å, 4 Hf at 2.92 Å and 4 Au at 3.24 Å"}, "shortest_distances_of_other_pairs_Å": {"Mg–Hf": 3.53}, "lowest_mixture_of_other_formulas": [{"formula": "MgAu", "space_group": "Pm-3m", "share_of_atoms": 0.75, "formation_energy_eV_per_atom": -0.61, "structure_is_from": "the Materials Project"}, {"formula": "HfAu", "space_group": "P4/nmm", "share_of_atoms": 0.25, "formation_energy_eV_per_atom": -0.584, "structure_is_from": "the Materials Project"}], "energy_above_that_mixture_meV_per_atom": 24}, "notes_on_the_results": {"notes": ["The magnetic order is undecided, since the lowest states are too close to rank with confidence."]}, "run_times": {"relaxation_and_ground_state": ["The learned potential PET-MAD, first guess at the structure, which DFT may not use (8 atoms): 11 s on 4 vCPUs (AMD EPYC).", "Our DFT code, r²SCAN single point, 6 runs: from 9 s (8 atoms, 256 k-points, light settings) to 31 s (8 atoms, 676 k-points, spin-polarised) on 4 vCPUs, summing to 1.9 min.", "Our DFT code, r²SCAN single point, 5 runs (spin-polarised): from 22 s (16 atoms, 128 k-points, light settings) to 61 s (32 atoms, 121 k-points, light settings) on 16 vCPUs, summing to 2.9 min.", "Our DFT code, r²SCAN relaxation (8 atoms, 256 k-points, spin-polarised, 5 steps): 12 s on 16 vCPUs (AMD EPYC).", "Our DFT code, r²SCAN single point, 2 runs (16 atoms, 128 k-points, spin-polarised, light settings): 42 to 63 s each on 4 vCPUs.", "Our DFT code, r²SCAN single point with band energies (16 atoms, 338 k-points, bands at 100 k-points, spin-polarised): 2.4 min on 16 vCPUs (Intel Xeon).", "Our DFT code, r²SCAN single point with density of states (16 atoms, 98 k-points, 784-point k-mesh for the density of states, spin-polarised): 29 s on 16 vCPUs (AMD EPYC).", "Our DFT code, r²SCAN+SOC single point with density of states (16 atoms, 98 k-points, 784-point k-mesh for the density of states): 79 s on 16 vCPUs (AMD EPYC).", "Together these used 2.2 vCPU-hours."]}}